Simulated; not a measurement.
{"formula": "WN", "space_group": "P-6m2", "property": "dilute substitutional solute", "of": {"solute": "In"}, "method": {"name": "r²SCAN supercell, relaxed in a fixed cell and corrected for its strain", "program": "dft", "known_error": "In pure non-magnetic metals, plain r²SCAN missed 22 measured heats of solution by 0.13 eV on average and up to 0.5, 32 changes of volume by 0.6 Å³ and up to 3.8, with transition metals' the worst, and 18 bindings with a vacancy by 0.07 eV and up to 0.2, and all three heats at saturation were 0.3 to 0.7 eV too high; no compound was checked."}, "notes": ["One atom of In took the place of one of W or N in a supercell of 64 atoms that repeats every 9.5 Å, and the atoms were relaxed in the fixed cell. Each of two unlike sites was calculated.", "No site between the atoms was calculated. Each relaxation kept its starting symmetry, so a lower form with less would have been missed. Zero-point motion and the entropy of vibrations are left out.", "The values leave out spin–orbit coupling.", "The remaining notes are on the crystal's structure and ground state.", "A real form can lie above another if it is made at high pressure or temperature. DFT can also misrank two forms, as r²SCAN puts rutile above anatase, and hcp Co above bcc."], "structure": {"cell": {"a": 2.852, "c": 2.891}, "sites": [["W", "1a", 0, 0, 0], ["N", "1d", "1/3", "2/3", 0.5]], "relaxed_in": "r²SCAN", "starting_structure": "a calculated one from the Materials Project"}, "values": {"replaces": "W", "heat_of_solution_from_its_element_eV": 1.34, "chemical_potential_of_the_replaced_atom_for_that_heat_from_its_element_eV": 0.0, "heat_of_solution_at_saturation_eV": 1.34, "change_of_volume_Å3_per_solute_atom": 5.8}, "ground_state": {"method": "r²SCAN", "program": "dft", "energy_above_hull_meV_per_atom": 326, "magnetic_order": "none"}, "notes_on_the_results": {"notes": ["Its heat of solution on W is 1.34 eV, counted from tetragonal In (space group I4/mmm). By these energies the host can't form from its gas at 1000 K and 1 bar, so that is in the growth that needs the least of it, with a chemical potential, counted from the element at 0 K, of 0.00 eV for W, in equilibrium with elemental W. It would be 6.10 eV on N. None of the compounds of In that were calculated would form first in that growth, so the heat at saturation is the same. The higher that is, the less dissolves. The host lies 313 meV per atom above its competing phases, which set the chemical potentials. Its own atoms' are on average that much higher, and one element's may be several times that, which would shift the heats.", "Relaxing moves the nearest atoms: 6 N by 0.13 Å outwards on average. By the cell's stress and the host's bulk modulus, each atom of In would swell the crystal by 5.8 Å³, or 57% of a mean atom's volume. For the fixed cell's strain, 0.04 eV has been taken off its energy there. No moment was put on the solute.", "The remaining notes are on the crystal's structure and ground state.", "The crystal lies 326 meV per atom above another structure of this formula, one from OQMD in space group Pm-3m."]}, "run_times": {"this_property": ["Choice of a supercell: 3 s on 16 vCPUs (AMD EPYC).", "r²SCAN single point, 3 runs (2 atoms, 6,912 k-points): 20 to 26 s each on 4 vCPUs (AMD EPYC), summing to 67 s.", "r²SCAN single point, 4 runs (64 atoms): from 41 s (3×3×3 k-mesh, spin-polarised) to 1.9 min (6×6×6 k-mesh) on 16 vCPUs (AMD EPYC), summing to 4.8 min.", "r²SCAN relaxation in a fixed cell, 4 runs (64 atoms, 3×3×3 k-mesh): from 49 s (8 steps) to 1.7 min (11 steps) on 16 vCPUs (AMD EPYC), summing to 4.3 min.", "Together these used 2.5 vCPU-hours.", "Its runs, timed or not, include those on the perfect crystal, but not any shared ones behind its elements' energies and its competing phases."]}}